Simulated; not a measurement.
{"formula": "YbAmO4", "space_group": "R-3m", "property": "band gap", "method": {"name": "HSE06, without phonons or spin–orbit coupling", "program": "our DFT code", "known_error": "We have no test on such magnets, and in our tests on four magnetic dioxides of actinides HSE06 missed the measured gap by 0.3 eV on average."}, "notes": ["The least direct gap is taken within one spin.", "With americium this gap may depend on the code: in our one test, of its diiodide, VASP's was 0.4 eV narrower than our DFT code's.", "HSE06's band edges were sought on its k-mesh, at points where the ground state's bands lie at or near their edges, and where its own levels pointed to a narrower gap. So a place that symmetry doesn't fix is usually taken from those bands, and is only rough.", "HSE06 with spin–orbit coupling isn't set up here for magnets.", "Spin–orbit coupling, which is left out, splits a partly filled f shell, and may change this gap markedly.", "Coordinates of k are in the reciprocal axes of the conventional cell.", "The remaining notes are on the crystal's structure and ground state.", "Nearly all the compounds of Am from which the hull is built are copies of like elements' compounds, so a missing competing phase is likelier than usual.", "r²SCAN binds trivalent Yb too weakly, by about 0.6 eV for each Yb atom beyond its usual error, and divalent YbCl₂ by 0.4, in our tests against measurement. It also puts Yb's filled 4f levels too high, which narrows the gap of a compound of divalent Yb or closes it.", "A partly filled 5f shell has several states in r²SCAN, and a calculation can end in one that is up to 0.1 eV per atom above the lowest, with another gap and another ranking of the magnetic orders. In our tests against measurement, r²SCAN bound trivalent americium too weakly, by about 0.8 eV for each Am atom, and tetravalent by 0.4. So it can make americium divalent where it really isn't.", "The ground state's moments on americium are the spins alone, without the orbital moments that spin–orbit coupling brings. In trivalent americium, the usual kind, the orbital moment cancels the spin, so americium may really have no moment.", "r²SCAN can give a metal moments that are too large, or that the real one lacks, and can choose the wrong order."], "caution": "Some of these results are doubtful; see the notes after them.", "structure": {"cell": {"a": 3.789, "c": 17.837}, "sites": [["Yb", "3a", 0, 0, 0], ["Am", "3b", 0, 0, 0.5], ["O", "6c", 0, 0, 0.1299], ["O", "6c", 0, 0, 0.3793]], "relaxed_in": "r²SCAN", "starting_structure": "a guess, made by putting other elements into another crystal's structure, with its cell estimated from like compounds, by learned potentials and a fit to DFT's volumes"}, "values": {"band_gap_eV": 0.47, "gap_type": "indirect", "valence_top_at": "Γ", "conduction_bottom_at": "near k = (0.29, 0.29, 0.75)", "least_direct_gap_eV": 1.39, "least_direct_gap_at": "near k = (0.29, 0.14, 0.25)", "band_gap_with_spin_orbit_eV": null}, "ground_state": {"method": "r²SCAN", "program": "our DFT code", "energy_above_hull_meV_per_atom": 0, "band_gap_eV": 0.0, "band_gap_with_spin_orbit_eV": 0.0, "magnetic_order": "ferrimagnetic"}, "notes_on_the_results": {"notes": ["Both edges belong to the majority spin.", "HSE06's state is the lower of two that were found with the d or f orbitals filled differently, by 9 meV per atom.", "The remaining notes are on the crystal's structure and ground state.", "Three compounds that might be among its lowest competing phases, Yb₅Am₅O₁₉ (structure by analogy, space group P1, with 29 atoms in its primitive cell), Yb₅Am₅O₁₉ (structure by analogy, space group Cm, with 29 atoms in its primitive cell) and Yb₆Am₃O₁₇ (structure by analogy, space group C2, with 26 atoms in its primitive cell), went uncalculated, so the energy above the hull may be too low.", "r²SCAN puts the filled 5f levels of americium too high and the empty ones too low, which can close a gap, and then makes its magnetic order unreliable. Such salts are usually insulators, so the real crystal may well have a gap."]}, "run_times": {"this_property": ["Our DFT code, HSE06 single point with band energies, 4 runs (6 atoms, 196 k-points, bands at 8 k-points, spin-polarised): 90 s to 4.8 min each on 16 vCPUs (Intel Xeon), summing to 11 min.", "Our DFT code, PBEsol+U single point, 3 runs (6 atoms, 32 k-points, spin-polarised): 5 to 7 s each on 4 vCPUs (Intel Xeon), summing to 17 s.", "Our DFT code, PBEsol+U search for the lowest filling of the orbitals (6 atoms, 32 k-points, spin-polarised, light settings): 12 s on 4 vCPUs (Intel Xeon).", "Together these used 2.9 vCPU-hours."]}}